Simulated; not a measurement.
{"material": "amorphous Ga₂₀Si₁₆Ge₁₄S₅₀", "nominal_atomic_percent": {"Ga": 20.0, "Ge": 14.0, "S": 50.0, "Si": 16.0}, "how_its_cells_were_made": "A learned potential (a NEP) cooled 6 melts of about 100 atoms (starting temperature 1200 K) at 0.7 K/ps, under 0.3 GPa, and another, PET-MAD, annealed them. VASP, in r²SCAN+rVV10 without spin, then relaxed each glass's atoms and volume at 0 K. The melts were cooled under a load, which was chosen to bring six trial glasses near their measured densities. So fast a quench leaves more disorder than a real glass has, and the composition may really crystallise or unmix.", "cell": "Number 5 of 6. One cell's values scatter about the glass's.", "atoms_in_the_cell": {"Ga": 20, "Ge": 14, "S": 50, "Si": 16}, "structure": {"method": "A learned potential's quench, last relaxed in r²SCAN+rVV10 by our DFT code.", "cubic_cell_side_angstrom": 13.292, "positions_angstrom": {"Ga": [[3.72, 11.94, 2.17], [8.72, 1.63, 10.73], [11.39, 11.29, 0.38], [11.49, 0.25, 4.65], [11.5, 10.41, 9.52], [1.48, 0.11, 9.63], [5.88, 12.57, 9.46], [1.15, 3.39, 4.71], [11.92, 2.82, 1.46], [1.65, 12.07, 4.79], [8.65, 8.89, 7.47], [4.27, 9.04, 9.7], [5.67, 3.87, 12.71], [7.26, 5.9, 9.3], [1.46, 1.05, 3.92], [3.43, 10.61, 5.72], [8.33, 3.21, 7.28], [11.39, 1.35, 8.24], [2.08, 3.59, 0.57], [5.37, 6.11, 2.55]], "Ge": [[6.92, 10.52, 4.12], [8.11, 11.06, 11.36], [0.02, 12.24, 1.45], [5.66, 3.82, 5.13], [2.46, 4.57, 2.86], [12.67, 0.88, 2.68], [8.24, 4.29, 5.0], [2.83, 1.33, 0.36], [1.39, 11.56, 11.27], [1.78, 9.04, 10.6], [6.53, 2.8, 10.72], [4.82, 9.08, 7.15], [9.32, 9.44, 9.76], [3.1, 4.5, 8.09]], "S": [[1.41, 7.79, 12.67], [11.31, 7.45, 12.39], [10.94, 5.83, 5.34], [4.81, 3.94, 2.97], [9.75, 12.88, 0.26], [5.53, 6.85, 10.47], [2.25, 6.63, 8.74], [10.41, 9.19, 6.02], [9.94, 3.1, 0.46], [6.29, 2.02, 0.63], [6.65, 5.66, 0.56], [8.18, 12.87, 9.72], [12.31, 11.31, 11.45], [0.47, 7.69, 5.73], [0.96, 4.29, 6.91], [7.96, 8.46, 12.77], [9.81, 2.81, 9.0], [2.98, 1.82, 10.12], [11.61, 1.99, 6.12], [0.1, 10.06, 8.28], [3.15, 6.81, 2.3], [12.02, 6.73, 8.32], [5.88, 10.54, 10.46], [1.64, 10.95, 2.44], [11.01, 12.37, 8.07], [5.18, 11.95, 0.44], [1.18, 0.01, 7.37], [7.68, 0.89, 6.83], [4.68, 8.46, 13.24], [6.87, 10.15, 6.57], [4.34, 5.54, 6.0], [10.07, 9.77, 1.44], [4.6, 10.33, 3.67], [8.66, 2.39, 3.69], [3.45, 4.97, 12.5], [6.43, 3.87, 8.65], [6.27, 13.1, 4.19], [13.22, 3.55, 12.88], [12.53, 4.23, 3.17], [9.54, 12.34, 4.49], [6.55, 7.38, 4.03], [13.04, 1.77, 9.88], [9.0, 5.67, 10.69], [12.7, 11.48, 5.18], [4.34, 2.18, 6.01], [9.74, 6.31, 2.09], [4.63, 12.47, 7.37], [3.38, 0.91, 2.57], [12.67, 7.64, 2.44], [7.63, 6.72, 7.16]], "Si": [[5.65, 0.53, 6.15], [10.92, 7.88, 1.18], [5.73, 7.18, 6.03], [9.44, 7.66, 11.33], [8.23, 0.63, 4.7], [10.32, 1.38, 12.54], [0.64, 6.39, 7.42], [11.68, 7.55, 6.35], [4.9, 1.05, 10.65], [12.7, 1.54, 12.03], [4.96, 0.64, 12.96], [12.95, 11.84, 7.27], [1.03, 13.28, 12.91], [3.14, 6.96, 0.1], [6.26, 7.3, 12.46], [11.48, 6.08, 3.29]]}}, "density": {"method": "The volume that VASP's r²SCAN+rVV10 gave after the learned potential's quench.", "known_error": "It was about 4% under the measured density in 32 chalcogenide glasses and films.", "g_per_cm3": 3.16}, "thermal_conductivity": {"method": "Calculated by the harmonic theory of Allen and Feldman, in r²SCAN+rVV10 without spin, by our plane-wave PAW DFT code. That relaxed the cell's atoms again at its volume, to 0.003 eV/Å, and found its force constants by perturbation theory, at 420 eV and Γ. They were interpolated to 4×4×4 wavevectors, with the long-ranged forces of the Born charges. A mode's diffusivity sums its couplings to the others by the heat flux, and we gave that sum's delta function a Gaussian's standard deviation of 0.7 meV, which is four spacings of the lower half of the modes. The modes have Bose–Einstein statistics, and the structure is frozen at every temperature. Anharmonicity, the long free paths of sound waves, any electrons' heat and a film's interfaces are left out.", "known_error": "It usually reads low, and it failed its check on changes. For about 35 chalcogenide glasses and films at room temperature, it gave a median of about 0.75 of the measured value, and 0.6 to 1.15 for eight in ten. Most bulk selenides read about 0.7, as did Ge₂Sb₂Te₅, the best-measured film, while one laboratory's films and two Te-rich glasses mostly read high. It followed the changes among bulk Ge–Ga–Se glasses, but among like tellurides it did worse than assuming none. Other temperatures are unchecked, and many such glasses soften or crystallise below 600 K.", "at_300_k_w_per_m_k": 0.26, "along_x_y_and_z_at_300_k_w_per_m_k": [0.261, 0.241, 0.277], "by_temperature_w_per_m_k": {"100 K": 0.204, "150 K": 0.233, "200 K": 0.247, "250 K": 0.255, "300 K": 0.26, "400 K": 0.265, "500 K": 0.268, "600 K": 0.269}}, "dielectric_response": {"method": "Perturbation theory in r²SCAN+rVV10 by our DFT code, on one shifted k-point, with the ions' part from the harmonic modes at Γ. One soft mode can dominate that part in a cell.", "known_error": "These weren't checked against measurements, and defect levels in a quenched cell's gap can inflate them. In 99 chalcogenide cells the electronic constant was a median 6% above that of a method in VASP, and the static one 9%.", "electronic_dielectric_constant": 6.84, "static_dielectric_constant": 11.6, "mean_born_charges_e": {"Ga": 2.15, "Ge": 1.05, "S": -1.83, "Si": 2.13}}, "run_times": ["r²SCAN+rVV10 relaxation, perturbation theory with a field and Allen–Feldman sums in our DFT code (100 atoms): 656 s on 16 vCPUs (AMD EPYC)."]}